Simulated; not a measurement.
{"formula": "Sr3CoRu2O9", "space_group": "P-3m1", "property": "altermagnetism and spin splitting", "method": {"name": "r²SCAN+U (U = 2.3 eV on Co)", "program": "dft", "known_error": "Its classing of a given order agreed with a second analysis for all 137 antiferromagnets in our tests, so it is as sure as the calculated order and structure."}, "notes": ["The remaining notes are on the crystal's structure and ground state.", "r²SCAN+U can choose the wrong magnetic order, or give one to a crystal that really has none."], "caution": "The crystal's structure or ground state is in some doubt; see the notes after the results.", "structure": {"cell": {"a": 5.566, "c": 6.826}, "sites": [["Sr", "1a", 0, 0, 0], ["Sr", "2d", "1/3", "2/3", 0.3393], ["Co", "1b", 0, 0, 0.5], ["Ru", "2d", "1/3", "2/3", 0.8303], ["O", "3e", 0.5, 0, 0], ["O", "6i", 0.171, 0.829, 0.6729]], "relaxed_in": "r²SCAN+U (U = 2.3 eV on Co)", "starting_structure": "a calculated one from the Alexandria database"}, "values": {"is_altermagnet": false, "largest_spin_moment_within_a_sphere_μB": 2.62}, "ground_state": {"method": "r²SCAN+U", "program": "dft", "energy_above_hull_meV_per_atom": 0, "magnetic_order": "antiferromagnetic"}, "notes_on_the_results": {"notes": ["In the calculated order, spins are parallel out to 3.93 Å, and opposed in all of the Ru–Ru pairs at 3.96 Å and in none at 5.54 Å. The real crystal's pattern can be another.", "It isn't an altermagnet, since a translation takes one spin's atoms to the other's, which makes the two spins' bands the same at every k-point. None of the orders that were searched is one.", "The remaining notes are on the crystal's structure and ground state.", "The crystal has moments on Ru, which has no U, and in our tests on such compounds the gap in r²SCAN+U was typically a third of HSE06's.", "The ground state leaves out spin–orbit coupling, which is strong on Ru, and can change or remove the moments, and with them the order and any gap."]}}